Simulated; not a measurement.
{"formula": "LaTi2Al20", "space_group": "Fd-3m", "property": "sound speeds, the Debye temperature, and rough estimates of the thermal conductivity", "method": {"name": "Christoffel's equation for sound, starting from the crystal as relaxed in rev-vdW-DF2", "program": "VASP 6.6.1", "run_in": "rev-vdW-DF2", "by_quantity": ["Debye temperature, longitudinal speed of sound, transverse speed of sound: rev-vdW-DF2, from the elastic constants"], "in_general": "The elastic constants, from strained cells in the ground state's own method, give the speeds and the Debye temperature. Cahill's model gives the conductivity of a glass, and Slack's formula a rough one for the crystal, with no scattering calculated and the anharmonicity guessed from Poisson's ratio. In our test on 51 measured crystals, with r²SCAN's elastic constants, Slack's was typically off by a factor of 2.6, either way. The ground state's own program gives the stresses. Our own scripts fit the elastic constants to them, and apply the published formulas."}, "values": {"longitudinal_sound_speed_of_a_polycrystal_in_km/s": 7.17, "shear_sound_speed_of_a_polycrystal_in_km/s": 4.36, "Debye_mean_of_the_sound_speeds_in_km/s": 4.81, "highest_sound_speed_in_any_direction_in_km/s": 7.33, "lowest_sound_speed_in_any_direction_in_km/s": 4.1, "acoustic_impedance_of_a_polycrystal_in_MRayl": 23.1, "Debye_temperature_from_the_elastic_constants_in_K": 554, "least_lattice_thermal_conductivity_at_300_K_by_Cahill's_model_in_W/(m_K)": 1.09, "lattice_thermal_conductivity_at_300_K_by_Slack's_formula_in_W/(m_K)": null}, "structure": {"origin_choice": 2, "cell": {"a": 14.722}, "sites": [["La", "8a", 0.125, 0.125, 0.125], ["Ti", "16d", 0.5, 0.5, 0.5], ["Al", "16c", 0, 0, 0], ["Al", "48f", 0.4865, 0.125, 0.125], ["Al", "96g", 0.059, 0.059, 0.3252]], "relaxed_in": "rev-vdW-DF2", "starting_structure": "a measured one from the Crystallography Open Database"}, "notes_on_the_results": {"notes": ["Sound, from the elastic constants by VASP's rev-vdW-DF2: in a polycrystal 7.17 km/s lengthwise and 4.36 in shear, from a bulk modulus of 84.1 GPa, a shear modulus of 61.3 GPa and a density of 3.22 g/cm³. Its acoustic impedance is 23.1 MRayl.", "The three waves' speeds in km/s are 6.96, 4.55 and 4.55 along a. Over all directions they range from 4.10 to 7.33.", "Debye temperature: 554 K, from a mean speed of 4.81 km/s, which is over the single crystal's directions and weights the slowest waves most.", "Cahill's model gives 1.09 W/(m K) at 300 K for the conductivity that its lattice would have as a glass, which is roughly the least that it could have.", "In rev-vdW-DF2 it is a metal, whose electrons carry and scatter heat, so Slack's estimate is left out."]}, "run_times": {"this_calculation": ["The learned potential PET-OMat, finite-difference Hessian to precondition DFT's relaxation, 2 runs (46 atoms): 11 s each on 4 vCPUs (Intel Xeon).", "VASP, rev-vdW-DF2 relaxation in a fixed cell for the elastic constants, 2 runs (46 atoms, 6×6×6 k-mesh, 3 steps): 36 to 43 min each on 32 vCPUs (AMD EPYC).", "Together these used 42 vCPU-hours."]}}